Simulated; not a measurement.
{"series": "Responses to fields and strains: Hf0.5Zr0.5O2 with n Ca on cation sites and n anion vacancies, in a cell of 32 formula units, as a (111) film at +2% strain", "what_changes": "the number n", "about": "These values are gathered from the members' own records, and the series may have further members that aren't given here. A pair of members is compared in the methods that have both. The methods disagree on it if two put it in opposite orders, each by more than any stated margin, and it's otherwise too close to tell if one is within that margin. Signs are counted likewise. A percentage is null where the mean size is within the margin. Agreement between methods doesn't show that they're right.", "quantities": [{"quantity": "the polar phase's static permittivity normal to the film", "methods_and_checks": ["DFT, for one domain at 0 K, from structures that the learned potential PET-MAD proposed. Each functional has its own relaxations. Against measurements, the static permittivity of stress-free cells in r²SCAN+rVV10 had errors of −31 to +145% (8 values) in HfO2 and its alloys and −11 to +27% (6 values) in ZrO2 and its alloys."], "members": [{"member": "n = 0 (Hf16Zr16O64)", "r²SCAN+rVV10": 23.8, "r²SCAN": 24.7, "PBEsol": 25.2, "LDA": 23.6}, {"member": "n = 1 (Zr16Hf15CaO63)", "r²SCAN+rVV10": 25.0, "r²SCAN": 25.5, "PBEsol": 26.1, "LDA": 26.3}, {"member": "n = 2 (Hf15Zr15Ca2O62)", "r²SCAN+rVV10": 26.3, "r²SCAN": 26.7, "PBEsol": 28.3, "LDA": 26.1}], "agreement": {"margin": 0.3, "all methods": {"on_each_member's_sign": {"agree": 3, "disagree": 0}, "on_each_pair's_order": {"agree": 2, "disagree": 0, "too_close_to_tell": 1}}, "r²SCAN against r²SCAN+rVV10": {"on_each_member's_sign": {"agree": 3, "disagree": 0}, "on_each_pair's_order": {"agree": 3, "disagree": 0}, "mean_difference": 0.6, "mean_absolute_difference_as_percent_of_the_mean_size": 2.4, "mean_absolute_difference_in_changes_between_members_as_percent_of_their_mean_size": 20.0}, "PBEsol against r²SCAN+rVV10": {"on_each_member's_sign": {"agree": 3, "disagree": 0}, "on_each_pair's_order": {"agree": 3, "disagree": 0}, "mean_difference": 1.5, "mean_absolute_difference_as_percent_of_the_mean_size": 6.0, "mean_absolute_difference_in_changes_between_members_as_percent_of_their_mean_size": 36.0}, "LDA against r²SCAN+rVV10": {"on_each_member's_sign": {"agree": 3, "disagree": 0}, "on_each_pair's_order": {"agree": 2, "disagree": 0, "too_close_to_tell": 1}, "mean_difference": 0.3, "mean_absolute_difference_as_percent_of_the_mean_size": 2.3, "mean_absolute_difference_in_changes_between_members_as_percent_of_their_mean_size": 60.0}}}, {"quantity": "the polar phase's e33, in C/m²", "methods_and_checks": ["DFT, for one domain at 0 K, from structures that the learned potential PET-MAD proposed. Each functional has its own relaxations. Signs are for an axis along the polarisation, as counted from the fluorite structure. This quantity wasn't checked against measurements in HfO2 or ZrO2."], "members": [{"member": "n = 0 (Hf16Zr16O64)", "r²SCAN+rVV10": -1.49, "r²SCAN": -1.49, "PBEsol": -1.42, "LDA": -1.47}, {"member": "n = 1 (Zr16Hf15CaO63)", "r²SCAN+rVV10": -1.2, "r²SCAN": -1.18, "PBEsol": -1.14, "LDA": -1.14}, {"member": "n = 2 (Hf15Zr15Ca2O62)", "PBEsol": -0.79, "LDA": -0.78}]}, {"quantity": "the polar phase's d33 with its plane clamped, in pm/V", "methods_and_checks": ["DFT, for one domain at 0 K, from structures that the learned potential PET-MAD proposed. Each functional has its own relaxations. Signs are for an axis along the polarisation, as counted from the fluorite structure. This quantity wasn't checked against measurements in HfO2 or ZrO2."], "members": [{"member": "n = 0 (Hf16Zr16O64)", "r²SCAN+rVV10": -1.32, "r²SCAN": -1.55, "PBEsol": -1.1, "LDA": -0.76}, {"member": "n = 1 (Zr16Hf15CaO63)", "r²SCAN+rVV10": 0.38, "r²SCAN": -0.23, "PBEsol": 0.38, "LDA": 2.68}, {"member": "n = 2 (Hf15Zr15Ca2O62)", "r²SCAN": 3.09, "PBEsol": 4.75, "LDA": 3.26}]}, {"quantity": "the monoclinic phase's static permittivity normal to the film, with its long axis (when stress-free) at about 55° to the film's normal, its twofold axis at about 55° to the film's normal and the normal within its obtuse angle", "methods_and_checks": ["DFT, for one domain at 0 K, from structures that the learned potential PET-MAD proposed. Each functional has its own relaxations. Against measurements, the static permittivity of stress-free cells in r²SCAN+rVV10 had errors of −31 to +145% (8 values) in HfO2 and its alloys and −11 to +27% (6 values) in ZrO2 and its alloys."], "members": [{"member": "n = 0 (Hf16Zr16O64)", "r²SCAN+rVV10": 20.5, "r²SCAN": 20.9, "PBEsol": 21.3, "LDA": 20.2}, {"member": "n = 1 (Zr16Hf15CaO63)", "r²SCAN+rVV10": 20.5, "r²SCAN": 20.9, "PBEsol": 21.3, "LDA": 20.1}, {"member": "n = 2 (Hf15Zr15Ca2O62)", "r²SCAN+rVV10": 20.0, "r²SCAN": 20.4, "PBEsol": 20.8, "LDA": 19.6}], "agreement": {"margin": 0.2, "all methods": {"on_each_member's_sign": {"agree": 3, "disagree": 0}, "on_each_pair's_order": {"agree": 2, "disagree": 0, "too_close_to_tell": 1}}, "r²SCAN against r²SCAN+rVV10": {"on_each_member's_sign": {"agree": 3, "disagree": 0}, "on_each_pair's_order": {"agree": 2, "disagree": 0, "too_close_to_tell": 1}, "mean_difference": 0.4, "mean_absolute_difference_as_percent_of_the_mean_size": 2.0, "mean_absolute_difference_in_changes_between_members_as_percent_of_their_mean_size": 0.0}, "PBEsol against r²SCAN+rVV10": {"on_each_member's_sign": {"agree": 3, "disagree": 0}, "on_each_pair's_order": {"agree": 2, "disagree": 0, "too_close_to_tell": 1}, "mean_difference": 0.8, "mean_absolute_difference_as_percent_of_the_mean_size": 3.9, "mean_absolute_difference_in_changes_between_members_as_percent_of_their_mean_size": 0.0}, "LDA against r²SCAN+rVV10": {"on_each_member's_sign": {"agree": 3, "disagree": 0}, "on_each_pair's_order": {"agree": 2, "disagree": 0, "too_close_to_tell": 1}, "mean_difference": -0.367, "mean_absolute_difference_as_percent_of_the_mean_size": 1.8, "mean_absolute_difference_in_changes_between_members_as_percent_of_their_mean_size": 20.0}}}, {"quantity": "the tetragonal phase's static permittivity normal to the film, with its fourfold axis at about 55° to the film's normal", "methods_and_checks": ["DFT, for one domain at 0 K, from structures that the learned potential PET-MAD proposed. Each functional has its own relaxations. Against measurements, the static permittivity of stress-free cells in r²SCAN+rVV10 had errors of −31 to +145% (8 values) in HfO2 and its alloys and −11 to +27% (6 values) in ZrO2 and its alloys."], "members": [{"member": "n = 1 (Zr16Hf15CaO63)", "note": "In every method the tetragonal cell has distorted with the cell's own period, and only 44 to 59% of the Hf and Zr that could have eight bonds keep them. That can halve its permittivity. The tetragonal phase's ions don't respond linearly to fields of ±1 MV/cm in r²SCAN+rVV10, so its linear values may hold only for much smaller ones.", "r²SCAN+rVV10": 30.6, "r²SCAN": 40.6, "PBEsol": 31.4, "LDA": 28.2}, {"member": "n = 2 (Hf15Zr15Ca2O62)", "note": "In every method the tetragonal cell has distorted with the cell's own period, and only 22 to 31% of the Hf and Zr that could have eight bonds keep them. That can halve its permittivity.", "r²SCAN+rVV10": 23.9, "r²SCAN": 26.9, "PBEsol": 25.4, "LDA": 23.9}], "agreement": {"margin": 0.3, "all methods": {"on_each_member's_sign": {"agree": 2, "disagree": 0}, "on_each_pair's_order": {"agree": 1, "disagree": 0}}, "r²SCAN against r²SCAN+rVV10": {"on_each_member's_sign": {"agree": 2, "disagree": 0}, "on_each_pair's_order": {"agree": 1, "disagree": 0}, "mean_difference": 6.5, "mean_absolute_difference_as_percent_of_the_mean_size": 23.9, "mean_absolute_difference_in_changes_between_members_as_percent_of_their_mean_size": 104.5}, "PBEsol against r²SCAN+rVV10": {"on_each_member's_sign": {"agree": 2, "disagree": 0}, "on_each_pair's_order": {"agree": 1, "disagree": 0}, "mean_difference": 1.15, "mean_absolute_difference_as_percent_of_the_mean_size": 4.2, "mean_absolute_difference_in_changes_between_members_as_percent_of_their_mean_size": 10.4}, "LDA against r²SCAN+rVV10": {"on_each_member's_sign": {"agree": 2, "disagree": 0}, "on_each_pair's_order": {"agree": 1, "disagree": 0}, "mean_difference": -1.2, "mean_absolute_difference_as_percent_of_the_mean_size": 4.4, "mean_absolute_difference_in_changes_between_members_as_percent_of_their_mean_size": 35.8}}}]}